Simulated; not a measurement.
{"step": "MoBr4* + H* → MoBr3* + HBr*", "face": "Mo₃Si(110)", "about": "Part of a network of reactions for the thermal atomic layer deposition of Mo3Si on itself. The slab was cut from the crystal at rev-vdW-DF2's lattice (a = 4.891 Å), and is 6.7 Å thick, with its lowest 44% of atoms held and Si outermost. In rev-vdW-DF2 it had the lowest surface energy of 15 endings of 5 low-index faces that aren't polar, each in its smallest cell, at chemical potentials midway between those of the film's equilibria with its two neighbouring solids. In rev-vdW-DF2's tests of this slab with Cl, CO and an adatom, a finer k-mesh than the energies' moved an energy of adsorption by up to 0.008 eV (0.5%), a wider cell (where the site was the same) by 0.005 eV (0.3%), and more held layers by 0.05 eV (3.1%), where the percentages are of those energies' mean size.", "method": "Plane-wave PAW DFT in our DFT code. rev-vdW-DF2 made the structures and vibrations, from starts that learned potentials proposed, and r²SCAN+rVV10, optB88-vdW and RPBE are single points on those structures. optB88-vdW is close kin to rev-vdW-DF2, so their agreement shows little, and RPBE has no dispersion, so it binds large fragments too weakly. A star marks what is adsorbed. Each fragment is alone in its cell on a clean face, where a film that grows is crowded and rough. Energies are electronic, with no zero-point energy unless they say so. The slab is Mo48Si24, with its lowest 32 atoms held, in a cell of 1.35 nm² by 22.5 Å, with a dipole correction. Its k-mesh is 2×2 shifted for structures and 3×3 shifted for energies, which are extrapolated from a Gaussian smearing of 0.2 eV. Each energy had a search for lower electronic states. rev-vdW-DF2's also tested for a magnet, and the other methods have spin only where it found one. Wavenumbers are with the slab held still, so by the reduced mass the stretch of a bond to one of its atoms is too low, by up to about half where that atom is much the lighter. Reactants and products are each at their lowest found, and apart, from runs that aren't among those timed here. For a metal complex that any cycle doses, a whole silane, H2, O2, O3 and N2O, that is only among the forms in which it lands from the gas. Atoms count as bonded within 1.22 times the sum of their covalent radii plus 0.1 Å, and hollows of different stacking aren't told apart.", "search": "The learned potential PET-MAD began 36 scans and 80 guesses with the bonds half made, and refined the lowest. Another learned potential climbed from 32 copies of the lowest tops. DFT tried 1 of the lowest paths, and a lower one may exist. Moves between sites and conformers are taken to be faster than the step. One calculator jumped between all these structures, which is the likely cause of any warning on its trajectory's energy.", "known_errors": ["Against 15 barriers of small molecules on Ru, Rh, Ir and NiAl, derived from measurements (three are those of functionals that match molecular beams, one of them RPBE), the mean absolute error was 0.41 eV (46% of the mean size) in rev-vdW-DF2, 0.50 (55%) in r²SCAN+rVV10, 0.35 (39%) in optB88-vdW and 0.16 (18%) in RPBE. On average rev-vdW-DF2 put the 7 from the gas 0.56 eV (77%) too low, the 5 splittings on the surface 0.29 eV (31%) too low and the 3 recombinations 0.28 eV (22%) too high. In rev-vdW-DF2, 29 differences between them of over 0.2 eV (0.87 on average) were 58% off, and 86% had the right sign. So rev-vdW-DF2 missed our pass mark (0.2 eV and 25%, with differences under 50% off and 85% right in sign). RPBE met it. Trends between faces are barely tested. No measured case had a halogen, a precursor or a large ligand, or was on Mo or a silicide.", "In all 26 whole reactions that were checked against tabulated enthalpies (of metal halides, carbonyls and RuO₄), all four methods put the way from the gaseous precursor to the film too far uphill, by a mean 1.6 to 1.9 eV a molecule (47% to 57% of the mean size). Their spread doesn't show this error, and how it's shared among the steps is unknown.", "A random 162 steps were searched again on PET-MAD alone, about three times as hard and from another seed. In rev-vdW-DF2 its top was over 0.1 eV lower (about 14% of a typical barrier) in 24, and that much higher in 11. Only 10 of the lower ones were converged saddles that lead to the products, and those were at most 0.5 eV lower.", "As a test of the program alone, VASP made r²SCAN+rVV10 single points on the same structures for 1099 steps of smaller fragments without spin. Its barriers differed from our DFT code's by a mean 0.004 eV (0.6% of their mean size), and by at most 0.03."], "outcome": "On the lowest proposed path DFT couldn't converge this step's saddle, so the barrier is only an estimate, which may be too high or too low. The top is no stationary point: DFT relaxed it with its reacting coordinates held where PET-MAD's path was highest, and with springs on any other bond within the adsorbate that was about to part. ", "reaction_energy_eV": {"rev-vdW-DF2": 0.4, "r²SCAN+rVV10": 0.45, "optB88-vdW": 0.42, "RPBE": 0.37, "range": "0.08 eV, 20% of their mean size (0.05 eV without RPBE)", "signs": "agree"}, "in_rev-vdW-DF2": {"apart": {"MoBr4*": "Mo to 3 Mo and 1 Si; Br to 1 Mo (×2); Br to 1 Si (×2)", "H*": "H to 3 Mo", "MoBr3*": "Mo to 4 Mo and 2 Si; Br to 1 Mo (×2); Br to 1 Mo and 1 Si", "HBr*": "Br to 1 Mo"}, "at_the_top": {"bonds_to_the_slab_Å": {"Mo1–Mo(s)": [2.42, 3.15], "Mo1–Si(s)": [2.51, 2.98], "Br2–Mo(s)": [2.71], "Br3–Si(s)": [2.52], "Br4–Mo(s)": [3.05]}, "own_bonds_Å": {"Mo1–Br2": 2.59, "Mo1–Br3": 2.67, "Mo1–Br5": 2.43, "Br4–H6": 1.44}, "bader_charge_e": -0.59, "bader_charges_e": {"Mo1": 0.81, "Br2": -0.46, "Br3": -0.5, "Br4": -0.13, "Br5": -0.45, "H6": 0.14}, "work_function_eV": {"clean": 4.7, "with_it": 4.97}, "d_band_centre_of_the_bonded_atoms_when_clean_eV": -0.28, "largest_move_of_a_slab_atom_Å": 0.1, "wavenumbers_cm-1": "224i 197i 24 29 48 50 60 63 67 81 89 106 126 151 173 207 276 2349", "structure_Å": "Mo1 0.00 0.00 1.65; Br2 0.73 -2.43 2.16; Br3 2.45 0.57 2.57; Br4 -3.30 -3.93 2.37; Br5 -1.30 1.32 3.23; H6 -2.55 -2.90 1.70; Mo(s) 0.99 -2.07 -0.51; Mo(s) 0.18 0.96 -0.56; Si(s) -1.45 -1.25 0.03; Si(s) 2.54 0.10 0.10; Mo(s) -3.85 -4.71 -0.52"}}, "run_times": ["a search for a fragment's poses with the learned potential PET-MAD (77 atoms): 1,375 s on 16 vCPUs (AMD EPYC).", "a search for a step's saddles with the learned potential PET-MAD (78 atoms): 3,431 s on 16 vCPUs (AMD EPYC).", "rev-vdW-DF2 search for a saddle and its ends in our DFT code, with the learned potential PET-MAD choosing the steps (78 atoms): 5,138 s on 16 vCPUs (AMD EPYC).", "rev-vdW-DF2 relaxation of a slab in our DFT code (72 atoms): 31 s on 16 vCPUs (AMD EPYC).", "rev-vdW-DF2 single point on a slab in our DFT code, with a search for lower electronic states, 3 runs (72 to 78 atoms): 19 to 395 s each on 16 vCPUs (AMD EPYC).", "r²SCAN+rVV10 single point on a slab in our DFT code, with a search for lower electronic states, 2 runs (72 to 78 atoms): 95 to 191 s each on 16 vCPUs (AMD EPYC).", "optB88-vdW single point on a slab in our DFT code, with a search for lower electronic states, 2 runs (72 to 78 atoms): 30 to 64 s each on 16 vCPUs (AMD EPYC).", "RPBE single point on a slab in our DFT code, with a search for lower electronic states, 2 runs (72 to 78 atoms): 39 to 54 s each on 16 vCPUs (AMD EPYC).", "searches for saddles and their ends with a learned potential, and not DFT (78 atoms): 41 s on one shared H100.", "rev-vdW-DF2 force constants of an adsorbate by finite differences in our DFT code (78 atoms): 678 s on 16 vCPUs (AMD EPYC)."]}